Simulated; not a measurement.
{"formula": "Ca2Cu3AgSn4", "space_group": "P-4m2", "property": "optical response and colour of a metal", "method": {"name": "r²SCAN", "program": "dft", "known_error": "In our tests on 21 metals, its reflectance near 633 nm missed the measured one by 4 percentage points in the median, but by 19 to 28 in copper, TiN and AuAl₂, and in an earlier test by 38 in VN."}, "notes": ["The spectrum is that of independent particles, without local fields or spin–orbit coupling. The free electrons' damping isn't calculated, but taken as 0.1 eV. The transitions between bands are smeared by 0.1 eV, and their lifetimes, which would smooth peaks and dips, are left out.", "A reflectance is a flat surface's at normal incidence, and the colour is that of its mirror reflection in daylight. They and ε are means over polarisations. The film is free-standing and has that mean ε, and the sunlight is AM1.5G. The sphere is far smaller than the wavelength, and a value for a range is a mean over photon energy. The dip is the lowest clear local minimum from 390 to 750 nm, and its place is only rough.", "r²SCAN puts the filled d bands of Cu too high, so any transitions from them begin too low, in a true metal by some tenths of an eV.", "The lowest plasmon is taken as the first energy at which ε₁ rises through zero with an ε₂ under 2, or under 5 if that zero is sharp. The strongest peak of energy loss can lie far higher. Over 8 eV ε₁ often grazes zero, so the plasmon can be many eV wide, and another zero could have counted. Its energy hasn't been tested against measurement.", "The remaining notes are on the crystal's structure and ground state.", "r²SCAN puts grey tin, the reference for Sn, about 0.1 eV per atom too far below white tin, the metal (against the real difference in Mehl et al., arXiv:2010.07168). So a metal's formation energy can be about 0.1 eV too high for each Sn atom, as our fit to measured intermetallics also finds, with a wide scatter. That changes its energy above the hull only where elemental Sn is a competing phase."], "values": {"unscreened_plasma_energy_of_free_electrons_eV": 5.77, "least_unscreened_plasma_energy_over_polarisations_eV": 5.46, "polarisation_of_plasmon_and_onset": "none, as they are those of the mean ε", "lowest_plasmon_eV": 12.3, "interband_onset_eV": null, "reflectance_percent": {"450 nm": 46, "550 nm": 40, "633 nm": 63, "650 nm": 65}, "permittivity_at_633_nm": {"ε1": -7.7, "ε2": 8.5}, "dip_in_reflectance": {"wavelength_nm": 520, "reflectance_percent": 36}, "interband_ε2": {"0.5 eV": 51, "0.75 eV": 31, "1 eV": 18, "1.25 eV": 24, "1.5 eV": 18, "2 eV": 7.6, "3 eV": 13, "5 eV": 5.5}, "plasmonic_quality_−ε1/ε2_at_633_nm": 0.91, "colour_CIELAB": {"L*": 73, "a*": 18, "b*": 1, "C*": 18}, "sunlight_absorbed_by_an_opaque_piece_percent": 35, "daylight_through_a_10_nm_film_percent": 47, "width_of_hyperbolic_range_eV": 0.0, "absorption_of_a_small_sphere_in_water_um2_per_um3": {"400 to 700 nm": 22, "700 to 1350 nm": 5.1}, "mean_interband_ε2_from_800_to_2500_nm": 27}, "structure": {"cell": {"a": 4.457, "c": 10.974}, "sites": [["Ca", "2g", 0, 0.5, 0.2424], ["Cu", "1a", 0, 0, 0], ["Cu", "2g", 0, 0.5, 0.6326], ["Ag", "1b", 0.5, 0.5, 0], ["Sn", "1c", 0.5, 0.5, 0.5], ["Sn", "1d", 0, 0, 0.5], ["Sn", "2g", 0, 0.5, 0.8622]], "relaxed_in": "r²SCAN", "starting_structure": "a calculated one from the Alexandria database"}, "ground_state": {"method": "r²SCAN", "program": "dft", "energy_above_hull_meV_per_atom": 42, "magnetic_order": "none"}, "notes_on_the_results": {"notes": ["The free electrons' plasma energy is 5.77 eV (5.9 across c and 5.5 along c). The mean ε₁ first rises through zero at 2.30 eV, but with an ε₂ of 7.4 that is too damped to count as a plasmon. The lowest zero that is sharp, or has little loss, is the plasmon at 12.30 eV.", "Up to 8 eV, the mean ε₂ of the transitions between bands has local peaks of 27 at 1.3 eV and 14 at 2.8 eV. It is already over 1 at 0.3 eV, the lowest energy that is looked at, so no onset is given. A clear window, in which it stays under 1 just above the plasmon, is looked for only where the plasmon lies under 5 eV.", "At 633 nm, depending on the polarisation, it reflects 66% across c and 57% along c, a contrast of 9 points.", "Between 0.5 and 5 eV, a small sphere of it in water absorbs with its most prominent peak at 2.16 eV, where its cross-section for each volume is 32 μm² per μm³ and ε is −0.72 + 5.6i for the polarisation that absorbs most. By 5 eV that cross-section has risen further, to 96. The sphere's plasmon needs ε₁ near −3.5 and a small ε₂.", "From 2.77 eV to 3.34 eV, ε₁ is negative for one polarisation and positive for another, and that is the widest of several such stretches. But to count as hyperbolic it has to be larger in size than ε₂ in both, and no such range is 0.05 eV wide. Within that stretch it comes nearest at 2.95 eV, where ε is −2.4 + 14i across c and 2.1 + 12i along c."]}, "run_times": {"this_property": ["r²SCAN single point with independent-particle optics (10 atoms, 294 k-points, 147-point k-mesh for the optics, 150 bands, k·p interpolation between the k-points): 1.8 min on 4 vCPUs (AMD EPYC)."]}}